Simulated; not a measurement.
{"title": "A matched pair for the selective deposition of TaN: Ta(NMe₂)₅, with aniline as the inhibitor, on W(110) and on SiOCH", "precursor": "Ta(NMe₂)₅ [pentakis(dimethylamido)tantalum]", "inhibitor": "aniline", "co-reactant": "NH₃ [ammonia]", "series": ["Selective deposition: Ta(NMe₂)₅ [pentakis(dimethylamido)tantalum], after each inhibitor, on two surfaces. The first is bare W(110), and the second is methylated amorphous SiO₂ (a model of SiOCH), with 2.8 Si–CH₃ and 1.4 OH per nm²"], "method": "Plane-wave PAW DFT, on periodic slabs. Learned potentials quenched any glass and proposed the poses and paths, and r²SCAN+rVV10 refined the lowest, so it gives the structures, bond lengths and charges. The other functionals' energies are single points on those structures, with hybrids only where the slab has a gap. A lower pose or path may exist, and only a few sorts of first reaction were searched. On a layer those were up to three sorts at what is left of the surface, and one attack on the inhibitor.", "known_errors": "Such calculations failed our test of whether they predict a measured selectivity. A kinetic rule, which we fixed beforehand, turned their energies into a call of growth on one surface, on the other, or with no selectivity. It was right for 22 of 50 published cases (44%), where always saying “no selectivity” is right for 25. Of the 25 selective cases it got 6 and had 3 backwards, and it called 9 of the other 25 selective. Where all the functionals agreed it was right for 19 of 38. On 24 further cases it got 11, as does that same guess. This tests the slabs, the energies and that rule together, and says nothing of any one energy's accuracy. The simpler comparisons of rates that are given here weren't tested themselves, and neither they nor the methods' agreement should be read as a forecast of whether or where a film grows. Each surface is one small, ideal patch, which is taken to stay as it is. A rate is that of the most reactive site that was found, however scarce, so a face with few such sites can seem as reactive as one with many. Steps, grain boundaries, dirt, later reactions, the precursor's decomposition in the gas and the growth of nuclei are left out, so a ratio of first steps' rates isn't a film's selectivity. This method's transition states missed our check against measurements: r²SCAN+rVV10 put 18 of 19, mostly of small molecules on silicon and metals, lower against the gas than experiments do, and was off by 0.38 eV on average (76% of their mean size, or 3.7 decades in a rate at 250 °C), and rev-vdW-DF2 by 0.30 eV (59%). A second check judged r²SCAN+rVV10's mean errors by pass marks that we fixed beforehand. Its measurements are mostly of small molecules, and its desorptions mostly of weakly bound ones, near 200 K. The 55 free-energy barriers to desorption from metals were 22% off, mostly too high, which passes, but is no better than guessing one value for all (rev-vdW-DF2 was 30% off, mostly too low, and misses). Without Au and Ag r²SCAN+rVV10's error is 32%, which would miss. The 31 on bare oxides and graphite were 18% off, which passes (rev-vdW-DF2 was 29% off, and misses). The 20 prefactors of desorption were 1.5 decades off, mostly too high, which only just passes, but is no better than guessing one value for all. The 16 free-energy barriers to a first reaction on metals were 26% off, mostly too low, which misses (rev-vdW-DF2 was 26% off, mostly too low, and misses). The 14 free-energy barriers to a layer's decomposition on metals were 51% off, mostly too high, which misses, and is no better than guessing one value for all (rev-vdW-DF2 was 50% off, and misses). The worst was four times too high, in a perfect layer that left its fragments no free site, and 3 more layers gave no value. The 10 chances that a precursor reacts at a collision were 4.2 decades off, too high in 8, which misses, and is no better than guessing one value for all (rev-vdW-DF2 was 4.0 decades off, too high in 8, and misses). About half of those references are our estimates from the dose that saturates a face, whereas the calculation is for its best site. The 12 chances that H₂ or CH₄ reacts at a collision with a metal were 1.6 decades off, too high in 12, which passes (rev-vdW-DF2 was 1.0 decades off, too high in 10, and passes). The 43 full layers' densities were 27% off, which misses. On metals the outcome was right for 42 of 43 molecules that react on heating, and 18 of 27 that leave whole, which misses. Another 5 of its slowest cases hadn't ended. No rate was checked for a precursor of Mo, Ru or Hf, on a native oxide, or for any precursor on a layer. The SiOCH slab may not be in its lowest form. ", "definitions": "Energies are electronic ones, in eV, with no zero-point term. A binding energy, a top and a reaction energy count from the surface and the molecule apart, and are negative where they lie lower. A reaction's top is its highest saddle, or what stands in for one, and its products may lie higher still. Its barrier is that top above the whole molecule's bound state, as it's given. No barrier was searched between that state and the gas or a path's start, so the desorption barrier is taken as the binding's size. A reaction's values are those of the site where its path was followed, and its product may lie lower at another. A table of the fastest reaction's rates takes each method's own fastest at each temperature. But on a layer each reaction's way in from the gas was followed too, and gives the top where it's the harder step. A layer's loss counts from the intact layer, with any co-reactant apart. It's that of one of the better-held molecules, so a weaker one may go sooner, and the last ones later. A method that has no value for it is given r²SCAN+rVV10's in the fates. Those and the uptakes are a freshly dosed layer's, before any co-reactant. A star marks what is bound to the surface, and ·H a molecule or ligand that has taken up a hydrogen.", "rates": {"about": "Rates are by transition-state theory, from each named method's energies on r²SCAN+rVV10's structures, with a value for each temperature. The spread is the range of the methods' logarithms. rev-vdW-DF2 and optB88-vdW are close kin, so their agreement shows little. Gases are ideal, with their translation, rigid rotation, symmetry number and spin. Calculated vibrations are r²SCAN+rVV10's harmonic ones, of the whole molecule and of the surface's light atoms that it engages. A small imaginary one counts as real, and any under 50 cm⁻¹ is raised to that. Estimated vibrations come from a rule of ours, which turns a gas's rigid motions into soft vibrations and is fitted to calculated ones, so their prefactors are only typical ones. On 919 calculated states, most of them outside that fit, it misses the free energy's thermal part by 12% on average (about 13-fold in a rate at 280 °C), and by far more with bulky ligands, so it's shifted to match a like calculated state where there is one. For a bulky precursor that is bonded or reacting on an insulator's layer, that shift instead comes from fits of ours to how tightly its structure is held, made on about 4,000 calculated states. With each face left out in turn, they miss those states' thermal part by 5% on average (about threefold in a rate at 250 °C). They're less sure in the most crowded states, and at a top that is no saddle. On a conductor's layer the same fits are used, and are less sure, since they were made on insulators. They're corrected there by half of their mean miss on the clean face, for that precursor or else for others. Every site is taken to cover 0.2 nm², to match the calculated one, to ignore its neighbours and to trap each molecule that strikes it while it's empty. Desorption follows from that by detailed balance. “At once” marks a constant over kT/h, about 10¹³ s⁻¹, where this theory fails and no spread is given. A reaction's rate is how fast an unreacted site is converted for good, if that were its only reaction. A product can fall back until its by-product leaves, or until a further step uses it up, which is assumed to take a second. Only the time that a site spends unreacted is counted, so a rate can exceed that step's. A layer's group that leaves as a molecule counts as lost only once it's in the gas. An H atom that splits off an arriving molecule on a metal is assumed not to return. The rate includes the wait for a molecule, so it can't exceed the collisions, and methods that all reach that limit may still differ on the barrier. Tunnelling, other conformers and a weakly bound molecule's free gliding are left out, so the spread isn't the whole error. These are single steps on an ideal face, and not rates of growth.", "celsius": [150, 250, 350], "pressures_Pa": {"precursor": 10, "inhibitor": 100, "co-reactant": 100}}, "surfaces": {"W(110)": {"is": "bare W(110)", "work_function_eV": {"r²SCAN+rVV10": 4.99}}, "SiOCH": {"is": "methylated amorphous SiO₂ (a model of SiOCH), with 2.8 Si–CH₃ and 1.4 OH per nm²", "note": "This is one patch of 1.5 nm² of one glass, whose sites differ from each other and from other patches'. It has strained small rings, and hollows about 5 Å deep. Its methyls are all on top, where a real low-k film also has them inside, and often pores.", "slab's_band_edges_from_the_vacuum_eV": {"r²SCAN+rVV10": {"highest_filled": -7.73, "lowest_empty": -1.43}, "HSE06-D3(BJ)": {"highest_filled": -8.57, "lowest_empty": -1.24}}}}, "precursor_on_the_clean_surfaces": {"W(110)": {"cell": "1.13 nm², 64 atoms before the gas, 3×3 k-points and 510 eV", "doubts": ["Some of these results are doubtful; see the notes after them."], "whole_molecule": {"held_by": "3 bonds between its N and the face's W, 3 bonds between its Ta and the face's W and 1 bond between its C and the face's W", "shortest_distances_Å": {"its N to the face's W": 2.2, "its Ta to the face's W": 2.96, "its C to the face's W": 2.66}, "its_most_stretched_bond": "Ta–N, by 24%", "bader_charge_of_the_bound_molecule_e": -0.85, "binding_energy_eV": {"r²SCAN+rVV10": -2.64, "rev-vdW-DF2": -2.05, "optB88-vdW": -1.92, "spread": "0.72 eV (27%)"}, "vibrations": "calculated", "desorption": {"log10_prefactor_per_second_at_250_C": 22.4, "log10_rate_constant_per_second": {"r²SCAN+rVV10": [-9.5, -3.4, 0.8], "rev-vdW-DF2": [-2.5, 2.3, 5.5], "optB88-vdW": [-0.9, 3.6, 6.6], "spread": [8.6, 7.0, 5.8]}}}, "fastest_reaction_by_r²SCAN+rVV10_at_250_C": {"equation": "Ta(NMe₂)₅ → Ta(NMe₂)₄* + NMe₂*", "doubts": ["Some of these results are doubtful; see the notes after them."], "sort": "scission of its Ta–NMe₂ bond", "lengths_at_its_top_Å": {"Ta–N, parting": 2.6}, "bader_charge_of_the_gas's_atoms_at_its_end_e": -0.93, "barrier_eV": {"r²SCAN+rVV10": 0.09, "rev-vdW-DF2": 0.02, "optB88-vdW": -0.03, "spread": "0.12 eV"}, "top_eV": {"r²SCAN+rVV10": -2.55, "rev-vdW-DF2": -2.04, "optB88-vdW": -1.95, "spread": "0.60 eV (24%)"}, "reaction_energy_eV": {"r²SCAN+rVV10": -4.32, "rev-vdW-DF2": -3.7, "optB88-vdW": -3.63, "spread": "0.69 eV (16%)"}, "vibrations": "calculated", "log10_prefactor_per_second_at_250_C": 12.4, "notes_on_the_results": {"doubts": ["Its reaction energy is that of a lower form of the product, to which no way was calculated."]}}, "log10_rate_of_the_fastest_reaction_per_site_per_second": {"r²SCAN+rVV10": [4.1, 4.1, 4.0], "rev-vdW-DF2": [4.1, 4.1, 4.0], "optB88-vdW": [4.1, 4.1, 4.0], "spread": [0.0, 0.0, 0.0]}, "other_reactions": [{"equation": "Ta(NMe₂)₅ → C₁₀H₂₉N₅Ta* + H*, by C–H scission", "doubts": ["Some of these results are doubtful; see the notes after them."], "r²SCAN+rVV10": {"reaction_energy_eV": -4.2}, "notes_on_the_results": {"doubts": ["No path was found.", "Its reaction energy is that of a lower form of the product, to which no way was calculated."]}}], "notes_on_the_results": {"doubts": ["The bound molecule has a bond far longer than in the gas (Ta–N, by 24%), so it's only loosely called whole."]}}, "SiOCH": {"cell": "1.45 nm², 109 atoms before the gas, 1×1 k-points and 540 eV", "whole_molecule": {"held_by": "1 hydrogen bond between its N and the face's H", "shortest_distances_Å": {"its N to the face's H": 1.73}, "bader_charge_of_the_bound_molecule_e": 0.07, "binding_energy_eV": {"r²SCAN+rVV10": -0.96, "rev-vdW-DF2": -0.87, "optB88-vdW": -1.21, "HSE06-D3(BJ)": -1.04, "ωB97M-V": -0.99, "spread": "0.34 eV (35%)"}, "vibrations": "calculated", "desorption": {"log10_prefactor_per_second_at_250_C": 19.6, "log10_rate_constant_per_second": {"r²SCAN+rVV10": [9.5, 11.4, 12.8], "rev-vdW-DF2": [10.6, 12.3, "at once"], "optB88-vdW": [6.5, 9.0, 10.7], "HSE06-D3(BJ)": [8.6, 10.7, 12.1], "ωB97M-V": [9.2, 11.2, 12.5], "spread": [4.1, 3.3, null]}}}, "fastest_reaction_by_r²SCAN+rVV10_at_250_C": {"equation": "O–H* + Ta(NMe₂)₅ → O–Ta(NMe₂)₄* + HNMe₂", "sort": "exchange of its NMe₂ with the face's O–H", "lengths_at_its_top_Å": {"O–H, parting": 1.16, "H–N, forming": 1.33, "Ta–O, forming": 3.36}, "barrier_eV": {"r²SCAN+rVV10": 0.08, "rev-vdW-DF2": 0.06, "optB88-vdW": 0.05, "HSE06-D3(BJ)": 0.07, "ωB97M-V": 0.13, "spread": "0.08 eV"}, "top_eV": {"r²SCAN+rVV10": -0.88, "rev-vdW-DF2": -0.8, "optB88-vdW": -1.16, "HSE06-D3(BJ)": -0.97, "ωB97M-V": -0.85, "spread": "0.36 eV (41%)"}, "reaction_energy_with_the_by_product_in_the_gas_eV": {"r²SCAN+rVV10": -1.38, "rev-vdW-DF2": -1.3, "optB88-vdW": -1.61, "HSE06-D3(BJ)": -1.58, "ωB97M-V": -1.5, "spread": "0.31 eV (22%)"}, "desorption_barrier_of_the_by_product_eV": {"r²SCAN+rVV10": 0.32, "rev-vdW-DF2": 0.19, "optB88-vdW": 0.34, "HSE06-D3(BJ)": 0.18, "ωB97M-V": 0.4, "spread": "0.22 eV (69%)"}, "vibrations": "calculated"}, "log10_rate_of_the_fastest_reaction_per_site_per_second": {"r²SCAN+rVV10": [4.1, 4.1, 4.0], "rev-vdW-DF2": [4.1, 4.0, 3.9], "optB88-vdW": [4.1, 4.1, 4.0], "HSE06-D3(BJ)": [4.1, 4.1, 4.0], "ωB97M-V": [4.1, 4.1, 4.0], "spread": [0.0, 0.1, 0.1]}}}, "inhibitor_on_the_clean_surfaces": {"W(110)": {"cell": "1.13 nm², 64 atoms before the gas, 3×3 k-points and 510 eV", "whole_molecule": {"held_by": "10 bonds between its C and the face's W and 1 bond between its N and the face's W", "shortest_distances_Å": {"its C to the face's W": 2.19, "its N to the face's W": 2.28}, "its_most_stretched_bond": "C–C, by 6%", "bader_charge_of_the_bound_molecule_e": -1.12, "binding_energy_eV": {"r²SCAN+rVV10": -3.68, "rev-vdW-DF2": -3.2, "optB88-vdW": -2.91, "spread": "0.77 eV (21%)"}, "vibrations": "calculated", "desorption": {"log10_prefactor_per_second_at_250_C": 19.5, "log10_rate_constant_per_second": {"r²SCAN+rVV10": [-24.6, -16.1, -10.4], "rev-vdW-DF2": [-18.8, -11.5, -6.5], "optB88-vdW": [-15.3, -8.7, -4.2], "spread": [9.3, 7.4, 6.2]}}}, "fastest_reaction_by_r²SCAN+rVV10_at_250_C": {"equation": "aniline → NHPh* + H*, by N–H scission", "doubts": ["Some of these results are doubtful; see the notes after them."], "sort": "scission of its N–H bond", "lengths_at_its_top_Å": {"N–H, parting": 1.38}, "bader_charge_of_the_gas's_atoms_at_its_end_e": -1.82, "barrier_eV": {"r²SCAN+rVV10": 0.92, "rev-vdW-DF2": 0.89, "optB88-vdW": 0.91, "spread": "0.03 eV (3%)"}, "top_eV": {"r²SCAN+rVV10": -2.77, "rev-vdW-DF2": -2.31, "optB88-vdW": -2.0, "spread": "0.77 eV (28%)"}, "vibrations": "calculated", "log10_prefactor_per_second_at_250_C": 13.5, "notes_on_the_results": {"doubts": ["By r²SCAN+rVV10 at 250 °C its H could return within a second, so its rate holds only if that H is carried off.", "Its reaction energy is that of a lower form of the product, to which no way was calculated."]}}, "log10_rate_of_the_fastest_reaction_per_site_per_second": {"r²SCAN+rVV10": [4.4, 5.3, 5.3], "rev-vdW-DF2": [4.8, 5.3, 5.3], "optB88-vdW": [4.5, 5.3, 5.3], "spread": [0.4, 0.0, 0.0]}, "other_reactions": [{"equation": "aniline → C₆H₆N* + H*, by C–H scission"}]}, "SiOCH": {"cell": "1.45 nm², 109 atoms before the gas, 1×1 k-points and 540 eV", "whole_molecule": {"held_by": "1 hydrogen bond between its N and the face's H and 1 hydrogen bond between its H and the face's O", "shortest_distances_Å": {"its N to the face's H": 1.87, "its H to the face's O": 2.24}, "bader_charge_of_the_bound_molecule_e": 0.06, "binding_energy_eV": {"r²SCAN+rVV10": -0.93, "rev-vdW-DF2": -0.91, "optB88-vdW": -1.13, "HSE06-D3(BJ)": -1.05, "ωB97M-V": -0.98, "spread": "0.22 eV (24%)"}, "vibrations": "calculated", "desorption": {"log10_prefactor_per_second_at_250_C": 17.6, "log10_rate_constant_per_second": {"r²SCAN+rVV10": [7.8, 9.7, 10.9], "rev-vdW-DF2": [8.1, 9.9, 11.1], "optB88-vdW": [5.4, 7.8, 9.3], "HSE06-D3(BJ)": [6.3, 8.5, 9.9], "ωB97M-V": [7.2, 9.2, 10.5], "spread": [2.7, 2.1, 1.8]}}}, "fastest_reaction_by_r²SCAN+rVV10_at_250_C": {"equation": "aniline → NHPh* + H*, by N–H scission, opening one of the face's Si–O bonds", "doubts": ["Some of these results are doubtful; see the notes after them."], "sort": "scission of its N–H bond", "lengths_at_its_top_Å": {"N–H, parting": 1.48, "O–Si, parting": 1.95, "H–O, forming": 1.08, "N–Si, forming": 1.84}, "bader_charge_of_the_gas's_atoms_at_its_end_e": -0.11, "barrier_eV": {"r²SCAN+rVV10": 1.51, "rev-vdW-DF2": 1.56, "optB88-vdW": 1.6, "HSE06-D3(BJ)": 1.48, "ωB97M-V": 1.52, "spread": "0.12 eV (8%)"}, "top_eV": {"r²SCAN+rVV10": 0.58, "rev-vdW-DF2": 0.65, "optB88-vdW": 0.48, "HSE06-D3(BJ)": 0.43, "ωB97M-V": 0.53, "spread": "0.22 eV (38%)"}, "vibrations": "calculated", "log10_prefactor_per_second_at_250_C": 12.2, "notes_on_the_results": {"doubts": ["By r²SCAN+rVV10 at 250 °C its product mostly falls back, so its rate rests on the assumed further step, and would be higher if that is quicker."]}}, "log10_rate_of_the_fastest_reaction_per_site_per_second": {"r²SCAN+rVV10": [-7.3, -8.1, -7.2], "rev-vdW-DF2": [-9.6, -8.7, -7.4], "optB88-vdW": [-7.5, -7.0, -5.9], "HSE06-D3(BJ)": [-6.1, -7.3, -6.7], "ωB97M-V": [-6.7, -7.5, -7.1], "spread": [3.5, 1.7, 1.5]}, "other_reactions": [{"equation": "OH* + aniline → NHPh* + H₂O", "r²SCAN+rVV10": {"reaction_energy_with_the_by_product_in_the_gas_eV": 0.24}}]}}, "inhibitor_layers": {"W(110)": {"form": "a layer of C₆H₆N from aniline, held by N–W and C–W bonds (aniline → C₆H₆N* + ½ H₂)", "molecules_in_the_cell": 4, "molecules_per_nm2": 2.7, "height_Å": 3.5, "bonds_to_the_face": {"N–W": {"for_each_molecule": 2.0, "mean_Å": 2.21}, "C–W": {"for_each_molecule": 6.0, "mean_Å": 2.4}}, "share_of_the_face_hidden_from_above": 0.9, "widest_opening_from_above_Å": 1.9, "widest_opening_with_one_missing_Å": 4.2, "energy_of_adding_the_first_eV": {"r²SCAN+rVV10": -3.16, "rev-vdW-DF2": -2.84, "optB88-vdW": -2.62, "spread": "0.54 eV (17%)"}, "loss_by_NH₃": {"equation": "C₆H₆N* + NH₃ → aniline + NH₂*", "doubts": ["Some of these results are doubtful; see the notes after them."], "note": "In r²SCAN+rVV10 its top is crossed far faster than this, and the rate is set by the escape of what leaves.", "vibrations": "calculated", "notes_on_the_results": {"doubts": ["This is of NH₃'s binding. The face has rearranged under the bound molecule, in that 1 of its W–C bonds parted. The binding includes that, and no barrier to it was searched for.", "The layer is crowded, in that its weakest molecule gains 1.6 eV less than a lone one in r²SCAN+rVV10. Any one molecule's loss can relieve that, so a fast loss may only thin the layer."]}}}, "SiOCH": {"form": "a layer of C₆H₆N and H from aniline, held by N–Si bonds, in which each molecule has opened one of the face's own bonds (aniline → C₆H₆N* + H*)", "doubts": ["Some of these results are doubtful; see the notes after them."], "height_Å": 5.3, "bonds_to_the_face": {"N–Si": {"for_each_molecule": 1.0, "mean_Å": 1.73}}, "hydrogen_bonds": {"the face's O–H to its N": {"for_each_molecule": 0.2, "mean_Å": 1.81}}, "share_of_the_face_hidden_from_above": 0.88, "widest_opening_from_above_Å": 2.2, "widest_opening_with_one_missing_Å": 3.1, "face's_protons_left_in_the_cell": {"O–H": 8}, "energy_of_adding_the_first_eV": {"r²SCAN+rVV10": -0.95, "rev-vdW-DF2": -0.88, "optB88-vdW": -1.04, "HSE06-D3(BJ)": -1.04, "ωB97M-V": -0.98, "spread": "0.16 eV (17%)"}, "notes_on_the_results": {"doubts": ["By r²SCAN+rVV10 this form wouldn't be taken up in 100 s at 100 Pa and then stay for a second, between 100 and 300 °C, so the layer may not form.", "Its first molecule's energy is -0.95 eV in r²SCAN+rVV10, where the separate calculation of its reactions on the clean face gave -0.54, at another site or in another pose or cell.", "The layer with a hole lies 0.5 eV above the best packing of as many molecules, and one of its face's atoms is 3.3 Å from its place on the clean face. So the hole may be more reactive than a site that was never filled."]}}}, "precursor_on_a_full_layer": {"W(110)": {"cell": "1.48 nm², with 136 atoms in the slab and its layer, 2×2 k-points and a cutoff of 510 eV", "not_searched": ["The clean face's reaction Ta(NMe₂)₅ → C₁₀H₂₉N₅Ta* + H*, by C–H scission wasn't searched here."], "whole_molecule": {"held_by": "no bond or hydrogen bond, going by distances", "shortest_distances_Å": {"its H to an inhibitor's C": 2.64}, "height_of_its_Ta_above_the_undisturbed_layer's_highest_heavy_atom_Å": 1.9, "bader_charge_of_the_bound_molecule_e": -0.01, "binding_energy_eV": {"r²SCAN+rVV10": -1.03, "rev-vdW-DF2": -0.89, "optB88-vdW": -1.22, "spread": "0.33 eV (32%)"}, "vibrations": "estimated", "desorption": {"log10_prefactor_per_second_at_250_C": 19.6, "log10_rate_constant_per_second": {"r²SCAN+rVV10": [8.7, 10.8, 12.2], "rev-vdW-DF2": [10.4, 12.2, "at once"], "optB88-vdW": [6.4, 9.0, 10.7], "spread": [4.0, 3.2, null]}}}, "fastest_reaction_by_r²SCAN+rVV10_at_250_C": {"equation": "[C₆H₅N]H* + Ta(NMe₂)₅ → [C₆H₅N]Ta(NMe₂)₄* + HNMe₂, where the inhibitor's group is in square brackets", "sort": "an attack at the inhibitor's own N–H", "lengths_at_its_top_Å": {"N–H, parting": 1.26, "H–N, forming": 1.34, "Ta–N, forming": 2.2}, "barrier_eV": {"r²SCAN+rVV10": 1.96, "rev-vdW-DF2": 1.95, "optB88-vdW": 1.87, "spread": "0.09 eV (5%)"}, "top_eV": {"r²SCAN+rVV10": 0.93, "rev-vdW-DF2": 1.06, "optB88-vdW": 0.65, "spread": "0.41 eV (44%)"}, "reaction_energy_with_the_by_product_in_the_gas_eV": {"r²SCAN+rVV10": 0.62, "rev-vdW-DF2": 0.74, "optB88-vdW": 0.4, "spread": "0.34 eV (55%)"}, "desorption_barrier_of_the_by_product_eV": {"r²SCAN+rVV10": 0.28, "rev-vdW-DF2": 0.23, "optB88-vdW": 0.36, "spread": "0.13 eV (46%)"}, "vibrations": "estimated", "log10_prefactor_per_second_at_250_C": 12.5}, "log10_rate_of_the_fastest_reaction_per_site_per_second": {"r²SCAN+rVV10": [-13.2, -11.3, -10.0], "rev-vdW-DF2": [-14.8, -12.6, -11.1], "optB88-vdW": [-9.9, -8.7, -7.8], "spread": [4.9, 3.9, 3.3]}, "other_reactions": [{"equation": "Ta(NMe₂)₅ → Ta(NMe₂)₄* + NMe₂*", "doubts": ["Some of these results are doubtful; see the notes after them."], "r²SCAN+rVV10": {"reaction_energy_eV": 0.26}, "notes_on_the_results": {"doubts": ["Its product has a TaC₈H₂₄N₄ with no bond to the face or the layer. Whether that would stay wasn't calculated."]}}]}, "SiOCH": "It wasn't calculated, since this layer isn't shown to stay at any of these temperatures, by any of the methods."}, "precursor_on_a_layer_with_one_molecule_missing": {"W(110)": {"cell": "1.48 nm², with 123 atoms in the slab and its layer, 2×2 k-points and a cutoff of 510 eV", "not_searched": ["The clean face's reaction Ta(NMe₂)₅ → C₁₀H₂₉N₅Ta* + H*, by C–H scission wasn't searched here."], "whole_molecule": {"held_by": "no bond or hydrogen bond, going by distances", "shortest_distances_Å": {"its H to the face's W": 2.49}, "height_of_its_Ta_above_the_undisturbed_layer's_highest_heavy_atom_Å": 3.5, "bader_charge_of_the_bound_molecule_e": -0.03, "binding_energy_eV": {"r²SCAN+rVV10": -1.13, "rev-vdW-DF2": -0.94, "optB88-vdW": -1.24, "spread": "0.30 eV (27%)"}, "vibrations": "estimated", "desorption": {"log10_prefactor_per_second_at_250_C": 19.6, "log10_rate_constant_per_second": {"r²SCAN+rVV10": [7.5, 9.8, 11.4], "rev-vdW-DF2": [9.8, 11.7, 12.9], "optB88-vdW": [6.2, 8.8, 10.5], "spread": [3.6, 2.9, 2.4]}}}, "fastest_reaction_by_r²SCAN+rVV10_at_250_C": {"equation": "Ta(NMe₂)₅ → Ta(NMe₂)₄* + NMe₂*", "doubts": ["Some of these results are doubtful; see the notes after them."], "sort": "scission of its Ta–NMe₂ bond", "lengths_at_its_top_Å": {"Ta–N, parting": 3.08}, "barrier_eV": {"r²SCAN+rVV10": 1.92, "rev-vdW-DF2": 1.92, "optB88-vdW": 1.97, "spread": "0.05 eV (3%)"}, "top_eV": {"r²SCAN+rVV10": 0.79, "rev-vdW-DF2": 0.98, "optB88-vdW": 0.73, "spread": "0.25 eV (32%)"}, "reaction_energy_eV": {"r²SCAN+rVV10": -0.19, "rev-vdW-DF2": -0.13, "optB88-vdW": -0.39, "spread": "0.26 eV (137%)"}, "vibrations": "estimated", "log10_prefactor_per_second_at_250_C": 12.3, "notes_on_the_results": {"doubts": ["Its product has a TaC₈H₂₄N₄ with no bond to the face or the layer. Whether that would stay wasn't calculated."]}}, "log10_rate_of_the_fastest_reaction_per_site_per_second": {"r²SCAN+rVV10": [-12.9, -11.1, -10.3], "rev-vdW-DF2": [-15.1, -12.9, -11.5], "optB88-vdW": [-12.1, -10.5, -9.4], "spread": [3.0, 2.4, 2.1]}}, "SiOCH": "It wasn't calculated, since this layer isn't shown to stay at any of these temperatures, by any of the methods."}, "comparison": {"about": "These are calculated steps on ideal slabs, and no forecast of whether or where a film grows, even where the methods agree. A rule that we built on such steps called 22 of 50 published cases of selective deposition rightly (44%), where always saying “no selectivity” gets 25. What follows comes from the same states as the rates above. The precursor's uptake is how often an empty site gains it for at least a second. Where the bound molecule stays that long, every collision is assumed to count, less any that a calculated saddle before that state turns back. Otherwise it's the collisions times the chance of its likeliest reaction that leaves its central atom there. It has a range where a product can fall back or carry that atom off, or where the whole molecule, if it ignored its neighbours, would fill most sites but leaves within a second, as the further step that uses that state up takes a second or no time. Where r²SCAN+rVV10 has a by-product leave within that second, its calculated exit is the further step, and gives no range. By our own criterion the inhibitor stays where a lone molecule takes the layer's form within 100 s at 100 Pa, and then can't return to the gas within a second. A form that loses an H to a metal, or an acidic one to a bare metallic nitride's N or a metal's adsorbed O (whose hop to the metal is assumed), stays instead unless it's over 0.2 eV uphill in free energy, with that H adsorbed or gone as H₂ at 0.1 Pa, and always where we lack the H's energy. The layer is then taken to be complete, unless heat removes one of its molecules, or takes one over the top of a scission on a metal (other than a β hydrogen's), within a second, which may only thin it, and the precursor then has no rate. Nor has it where a form that wouldn't last crosses such a top, or loses one of two fragments other than H, sooner than it returns to the gas. Otherwise, where no form stays the surface is taken to be clean, though a few molecules may still break there, and where only another form does, whose layer wasn't calculated, the precursor has no rate. A layer is full by our own cut-off on what a further molecule gains, and a missing molecule's site is as it was before the inhibitor came. Further bonds, cross-links and reactions of a molecule's leftover ligands are left out, and only a few sorts of loss were searched. A form that has given off a by-product is assumed not to return, though on a hydroxylated oxide it might, by taking a neighbouring OH's proton.", "the_inhibitor's_fate": {"W(110)": {"note": "These leave out its decomposition, which has no calculated rate.", "r²SCAN+rVV10": ["stays unless it decomposes", "stays unless it decomposes", "stays unless it decomposes"], "rev-vdW-DF2": ["stays unless it decomposes", "stays unless it decomposes", "stays unless it decomposes"], "optB88-vdW": ["stays unless it decomposes", "stays unless it decomposes", "stays unless it decomposes"]}, "SiOCH": {"r²SCAN+rVV10": ["doesn't stay by the paths that were found", "doesn't stay by the paths that were found", "doesn't stay"], "rev-vdW-DF2": ["doesn't stay by the paths that were found", "doesn't stay by the paths that were found", "doesn't stay"], "optB88-vdW": ["doesn't stay by the paths that were found", "doesn't stay by the paths that were found", "doesn't stay"], "HSE06-D3(BJ)": ["doesn't stay by the paths that were found", "doesn't stay by the paths that were found", "doesn't stay"], "ωB97M-V": ["doesn't stay by the paths that were found", "doesn't stay by the paths that were found", "doesn't stay"]}}, "log10_of_the_precursor's_uptake_on_W(110)_over_that_on_SiOCH": {"without the inhibitor": {"r²SCAN+rVV10": [0.0, 0.0, 0.0], "rev-vdW-DF2": [0.0, 0.0, 0.1], "optB88-vdW": [0.0, 0.0, 0.0], "spread": [0.0, 0.0, 0.1]}}, "at_250_C": {"the inhibitor": "By r²SCAN+rVV10, on W(110) the inhibitor stays unless it decomposes, and on SiOCH it doesn't stay by the paths that were found. On W(110) no rate is given for the layer's loss by heat. ", "without the inhibitor": "By r²SCAN+rVV10, on W(110) the precursor binds by 2.6 eV and stays, and is assumed to be taken up at every collision, which is an upper limit, as any barrier on its way in is left out. On W(110) its bound state already has a bond far longer than in the gas, and so is partly reacted. On SiOCH the precursor is taken up by reacting (O–H* + Ta(NMe₂)₅ → O–Ta(NMe₂)₄* + HNMe₂), at about 10^4 s⁻¹. Its calculated uptake is within tenfold on the two by all 3 methods. It's over 1 s⁻¹ on both by all 3 methods."}}, "run_times": {"about": "Measured hours of all the calculations that this pair draws on, most of which other records share. A card is a GPU.", "programs": ["dft", "dft", "PET-MAD-S 1.6.0", "simple-dftd3 1.7"], "r²SCAN+rVV10": {"core_hours": 1813.18}, "rev-vdW-DF2": {"core_hours": 133.64}, "optB88-vdW": {"core_hours": 184.68}, "HSE06-D3(BJ)": {"core_hours": 13.68, "card_hours": 0.07}, "ωB97M-V": {"core_hours": 35.59, "card_hours": 0.15}, "searches, and other runs": {"core_hours": 528.06, "card_hours": 0.26}}}